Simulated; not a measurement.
{"step": "B2* → 2 B*", "face": "PtSi(011)", "about": "Part of a survey of atoms and small clusters of C, B, Si and P, some with N or O, which a precursor or co-reactant might leave in the thermal atomic layer deposition of PtSi on itself. The slab was cut from the crystal at rev-vdW-DF2's lattice (a = 5.657, b = 3.626, c = 5.967 Å), and is 8.2 Å thick, with its lowest 50% of atoms held and Si outermost. In rev-vdW-DF2 it had the lowest surface energy of 37 endings of 9 low-index faces that aren't polar, each in its smallest cell, at chemical potentials midway between those of the film's equilibria with its two neighbouring solids. In rev-vdW-DF2's tests of this slab with Cl, CO and an adatom, a finer k-mesh than the energies' moved an energy of adsorption by up to 0.02 eV (1.4%), and more held layers by 0.11 eV (9.7%), where the percentages are of those energies' mean size.", "method": "Plane-wave PAW DFT in our DFT code. rev-vdW-DF2 made the structures and vibrations, from starts that learned potentials proposed, and r²SCAN+rVV10, optB88-vdW and RPBE are single points on those structures. optB88-vdW is close kin to rev-vdW-DF2, so their agreement shows little, and RPBE has no dispersion, so it binds large fragments too weakly. A star marks what is adsorbed. Each fragment is alone in its cell on a clean face, where a film that grows is crowded and rough. Energies are electronic, with no zero-point energy unless they say so. The slab is Pt48Si48, with its lowest 48 atoms held, in a cell of 1.58 nm² by 22.5 Å, with a dipole correction. Its k-mesh is 2×2 shifted for structures and 2×2 shifted for energies, which are extrapolated from a Gaussian smearing of 0.2 eV. Each energy had a search for lower electronic states. rev-vdW-DF2's also tested for a magnet, and the other methods have spin only where it found one. Wavenumbers are with the slab held still, so by the reduced mass the stretch of a bond to one of its atoms is too low, by up to about half where that atom is much the lighter. Reactants and products are each at their lowest found, and apart, from runs that aren't among those timed here. Atoms count as bonded within 1.22 times the sum of their covalent radii plus 0.1 Å, and hollows of different stacking aren't told apart.", "search": "The learned potential PET-MAD began 18 scans and 40 guesses with the bonds half made, and refined the lowest, which it also tried at 24 other places. Another learned potential climbed from 32 copies of the lowest tops. DFT tried 1 of the lowest paths, and a lower one may exist. Moves between sites and conformers are taken to be faster than the step. One calculator jumped between all these structures, which is the likely cause of any warning on its trajectory's energy.", "known_errors": ["Against 15 barriers of small molecules on Ru, Rh, Ir and NiAl, derived from measurements (three are those of functionals that match molecular beams, one of them RPBE), the mean absolute error was 0.41 eV (46% of the mean size) in rev-vdW-DF2, 0.50 (55%) in r²SCAN+rVV10, 0.35 (39%) in optB88-vdW and 0.16 (18%) in RPBE. On average rev-vdW-DF2 put the 7 from the gas 0.56 eV (77%) too low, the 5 splittings on the surface 0.29 eV (31%) too low and the 3 recombinations 0.28 eV (22%) too high. In rev-vdW-DF2, 29 differences between them of over 0.2 eV (0.87 on average) were 58% off, and 86% had the right sign. So rev-vdW-DF2 missed our pass mark (0.2 eV and 25%, with differences under 50% off and 85% right in sign). RPBE met it. Trends between faces are barely tested. No measured case had a halogen, a precursor or a large ligand, or was on Mo or a silicide.", "No measured case had B, Si, P, a bare cluster or a C–C scission, and the error in an energy of formation grows with each atom.", "A random 162 steps were searched again on PET-MAD alone, about three times as hard and from another seed. In rev-vdW-DF2 its top was over 0.1 eV lower (about 14% of a typical barrier) in 24, and that much higher in 11. Only 10 of the lower ones were converged saddles that lead to the products, and those were at most 0.5 eV lower.", "As a test of the program alone, VASP made r²SCAN+rVV10 single points on the same structures for 1099 steps of smaller fragments without spin. Its barriers differed from our DFT code's by a mean 0.004 eV (0.6% of their mean size), and by at most 0.03."], "outcome": "The top is a saddle that was converged on DFT's forces, with a negative curvature along its mode. DFT relaxations from its two sides gave the structures before and after it. Those could stop at 0.05 eV/Å, so either may be a shelf and no true minimum.", "top_above_the_reactants_eV": {"rev-vdW-DF2": 1.31, "r²SCAN+rVV10": 1.29, "optB88-vdW": 1.36, "RPBE": 1.24, "range": "0.12 eV, 9% of their mean size (0.07 eV without RPBE)"}, "reaction_energy_eV": {"rev-vdW-DF2": 0.63, "r²SCAN+rVV10": 0.36, "optB88-vdW": 0.68, "RPBE": 0.49, "range": "0.32 eV, 59% of their mean size (0.32 eV without RPBE)", "signs": "agree"}, "rates": {"about": "By transition-state theory, at kT/h over the highest in free energy of the top and the two sides, with no tunnelling, diffusion or count of equivalent paths. Where two fragments meet, a constant is per site, and is to be multiplied by both coverages. The adsorbate's atoms vibrate harmonically on a rigid slab, with imaginary modes and those under 50 cm⁻¹ raised to that, which understates the entropy of what is loosely bound.", "°C": [200, 300, 400], "forward": {"rev-vdW-DF2_zero_point_change_to_the_top_eV": -0.02, "rev-vdW-DF2_prefactor_over_the_top_at_300_°C_per_s": "4.2e+12", "log10_rate_constant_per_s": {"rev-vdW-DF2": [-1.1, 1.3, 3.0], "r²SCAN+rVV10": [-0.9, 1.4, 3.1], "optB88-vdW": [-1.6, 0.9, 2.6], "RPBE": [-0.4, 1.9, 3.5], "range": [1.2, 1.0, 0.9], "range_without_RPBE": [0.7, 0.5, 0.5]}}, "backward": {"rev-vdW-DF2_zero_point_change_to_the_top_eV": -0.03, "rev-vdW-DF2_prefactor_over_the_top_at_300_°C_per_s": "5.4e+12", "log10_rate_constant_per_s": {"rev-vdW-DF2": [5.8, 7.0, 7.9], "r²SCAN+rVV10": [3.0, 4.8, 6.0], "optB88-vdW": [5.8, 7.0, 7.9], "RPBE": [5.0, 6.4, 7.4], "range": [2.8, 2.2, 1.9], "range_without_RPBE": [2.8, 2.2, 1.9]}}}, "in_rev-vdW-DF2": {"apart": {"B2*": "B to 2 Pt and 1 Si; B to 1 Pt and 2 Si", "B*": "B to 2 Pt and 2 Si"}, "along_the_path": {"before": {"eV_against_the_top_on_the_structures_mesh": -1.08, "parting_B1–B2_Å": 1.66, "bonded": "B to 2 Pt and 1 Si (×2)"}, "top": {"eV_against_the_top_on_the_structures_mesh": 0.0, "parting_B1–B2_Å": 2.4, "bonded": "B to 2 Pt and 2 Si (×2)"}, "after": {"eV_against_the_top_on_the_structures_mesh": -0.04, "parting_B1–B2_Å": 2.83, "bonded": "B to 2 Pt and 2 Si (×2)"}}, "at_the_top": {"bonds_to_the_slab_Å": {"B1–Si(s)": [1.93, 1.99], "B1–Pt(s)": [2.31, 2.32], "B2–Si(s)": [2.03, 2.33], "B2–Pt(s)": [2.09, 2.13]}, "bader_charge_e": -1.14, "bader_charges_e": {"B1": -0.9, "B2": -0.25}, "work_function_eV": {"clean": 5.07, "with_it": 5.03}, "d_band_centre_of_the_bonded_atoms_when_clean_eV": -3.44, "largest_move_of_a_slab_atom_Å": 0.34, "wavenumbers_cm-1": "137 266 380 434 588 726", "structure_Å": "B1 0.00 0.00 0.64; B2 1.31 -1.95 0.14; Pt(s) 1.22 -0.37 -1.28; Pt(s) -1.58 0.41 -1.01; Si(s) 0.45 1.77 0.01; Si(s) -0.71 -1.80 0.17; Si(s) 0.92 -2.87 -1.97; Pt(s) 3.16 -2.53 -0.63"}}, "doubts": ["Some of these results are doubtful; see the notes after them."], "notes_on_the_results": {"doubts": ["On a rigid slab the saddle has no imaginary mode, so its lowest one is left out of the rates."]}, "run_times": ["a search for a fragment's poses with the learned potential PET-MAD (98 atoms): 130 s on 16 vCPUs (AMD EPYC).", "a search for a step's saddles with the learned potential PET-MAD (98 atoms): 1,199 s on 16 vCPUs (AMD EPYC).", "rev-vdW-DF2 search for a saddle and its ends in our DFT code, with the learned potential PET-MAD choosing the steps (98 atoms): 844 s on 16 vCPUs (Intel Xeon).", "rev-vdW-DF2 relaxation of a slab in our DFT code (96 atoms): 43 s on 16 vCPUs (AMD EPYC).", "rev-vdW-DF2 single point on a slab in our DFT code, with a search for lower electronic states, 3 runs (96 to 98 atoms): 43 to 484 s each on 16 vCPUs (AMD EPYC, Intel Xeon).", "r²SCAN+rVV10 single point on a slab in our DFT code, with a search for lower electronic states, 2 runs (96 to 98 atoms): 181 to 204 s each on 16 vCPUs (AMD EPYC, Intel Xeon).", "optB88-vdW single point on a slab in our DFT code, with a search for lower electronic states, 2 runs (96 to 98 atoms): 37 to 54 s each on 16 vCPUs (AMD EPYC).", "RPBE single point on a slab in our DFT code, with a search for lower electronic states, 2 runs (96 to 98 atoms): 35 to 36 s each on 16 vCPUs (AMD EPYC, Intel Xeon).", "searches for saddles and their ends with a learned potential, and not DFT (98 atoms): 9 s on one shared H100.", "rev-vdW-DF2 force constants of an adsorbate by finite differences in our DFT code (98 atoms): 295 s on 16 vCPUs (AMD EPYC)."]}